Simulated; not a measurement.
{"formula": "RbNaS", "space_group": "P4/nmm", "property": "point defect", "of": {"defect": "interstitial Na"}, "method": {"name": "r²SCAN+rVV10 supercell at one k-point, searched from several starting structures in PBEsol, corrected for its size, and set against HSE06's band edges", "program": "VASP 6.6.1, with our DFT code for the band edges and the permittivity, and pydefect 0.10.1 for the correction"}, "notes": ["Charges from +1 to −1 were calculated, in a supercell of 48 atoms whose images lie 12.0 Å apart. There, at one mean-value k-point, away from Γ, VASP relaxed seven defect structures with PBEsol, and then, with r²SCAN+rVV10, the best at each charge that the defect held. A relaxation stops, often at its first step in the second functional, once it is predicted to gain under 4 meV more in the first or 8 meV in the second, and that gain is counted. One that runs out of steps may have up to 50 meV left. The size correction (after Kumagai and Oba) uses a static permittivity of 6.9 to 7.6 by axis.", "Only its likeliest places were calculated, so a lower one may have been missed. Only the nearest neighbours are listed, so longer bonds may be left out. HSE06 often makes so wide a gap too narrow, by a few tenths of an eV or, in the widest, by over 2 eV, so levels may lie further from one edge or both than is given, and one just inside the true gap may be missed. The edges' error also passes into the formation energies of charged states, and of those with a shallow or localised carrier.", "The remaining notes are on the crystal's structure and ground state.", "The gap in r²SCAN+rVV10 is typically 20 to 30% too narrow, by our tests."], "caution": "Some of these results are doubtful; see the notes after them.", "values": {"host_band_gap_eV": 3.46, "stable_charges": [1, 0], "transition_levels": [{"charges": "+1/0", "above_valence_band_eV": 3.39, "below_conduction_band_eV": 0.08, "kind": "shallow donor"}], "formation_energy_with_fermi_level_at_valence_band_top_eV": {"+1": -1.53, "0": 1.86}, "formation_energy_with_fermi_level_in_mid_gap_eV": 0.21, "growth_for_these_energies": {"favours_the_defect": "most", "chemical_potentials_from_elements_at_0_K_eV": {"Na": 0.0}, "in_equilibrium_with": ["elemental Na"]}, "opposite_growth": {"chemical_potentials_from_elements_at_0_K_eV": {"Na": -1.69}, "in_equilibrium_with": ["solid Rb₂S₂ from the Materials Project"], "adds_to_formation_energy_eV": 1.68}}, "structure": {"origin_choice": 2, "cell": {"a": 4.664, "c": 7.508}, "sites": [["Rb", "2c", 0.25, 0.25, 0.3509], ["Na", "2a", 0.75, 0.25, 0], ["S", "2c", 0.25, 0.25, 0.7943]], "relaxed_in": "r²SCAN+rVV10", "starting_structure": "a measured one from the Crystallography Open Database"}, "ground_state": {"method": "r²SCAN+rVV10", "program": "our DFT code", "energy_above_hull_meV_per_atom": 0, "magnetic_order": "none"}, "notes_on_the_results": {"notes": ["Aligned by the mean electrostatic potential, HSE06's valence-band top lies 0.41 eV below r²SCAN+rVV10's, and its conduction-band bottom 0.08 eV above r²SCAN+rVV10's, whose gap is 2.98 eV with the supercell's settings. Unless it is said below, a deep level stays put while those edges move, so its depth changes by that edge's shift.", "The level (+1/0) is shallow: no deeper state of its electron was found by a search that began in PBEsol, and a hydrogen-like model with a calculated band mass of 0.3 free-electron masses binds it by roughly 0.076 eV.", "At a charge of +1, it has 4 S at 2.97 Å and 4 Rb at 3.01 Å.", "With the Fermi level at the valence-band top, the formation energy is 6.29 eV at a charge of −1. By these runs that charge is never stable, and in a larger cell the defect may not keep it.", "With the Fermi level less than 1.53 eV above the valence-band top its energy is below zero, so it would form until it had pushed the Fermi level back.", "The remaining notes are on the crystal's structure and ground state.", "Learned potentials relaxed some other structures of this formula and put them higher, and DFT didn't calculate them, so one may still be lower."], "on_the_method": {"known_error": "This sort of defect wasn't checked systematically, but donors' levels deeper than 0.1 eV were 0.4 eV from measured ones on average, and anion vacancies' 0.6 eV; formation energies were 0.5 eV off for Schottky and Frenkel pairs, nearly all in halides, and a like calculation of neutral oxygen vacancies was 0.8 eV off."}}, "run_times": {"this_property": ["Our DFT code, r²SCAN single point, 2 runs (6 atoms): 6 s (75 k-points) and 9 s (256 k-points) on 4 vCPUs (AMD EPYC).", "Our DFT code, r²SCAN single point with band energies, 3 runs (6 atoms, 75 k-points): from 4 s (bands at 5 k-points) to 10 s (bands at 63 k-points) on 4 vCPUs (AMD EPYC), summing to 22 s.", "Our DFT code, HSE06 single point (6 atoms, 32 k-points): 8 s on 16 vCPUs (Intel Xeon).", "Our DFT code, r²SCAN single point with band energies (6 atoms, 128 k-points, bands at 4 k-points): 5 s on 4 vCPUs (Intel Xeon).", "Our DFT code, r²SCAN DFPT Γ-point phonons, permittivity and Born charges with their ground state (6 atoms, 75 k-points, further k-points of its own for the field's response): 22 s on 4 vCPUs (Intel Xeon).", "pydefect, finite-size charge corrections, 7 runs: 2 to 3 s each on 4 vCPUs (AMD EPYC), summing to 18 s.", "Its runs, timed or not, include those on the perfect crystal, and any on an element, but not those behind its hull of competing phases."]}}